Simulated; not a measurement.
{"material": "amorphous C₅₄Si₄₆ at 2.152 g/cm³", "family": "covalent amorphous films", "design": {"base": "Si", "second": "C", "second_percent": 54, "third": null, "third_percent": 0, "fourth": null, "fourth_percent": 0, "packing": 82}, "method": "VASP, version 6.6.1. Learned potentials (NEP89, and with Si also a NEP fitted to PBEsol) cool six melts of 100 to 155 atoms at the design's density, with springs that keep H₂, N₂ and O₂ from forming, and with Si also keep O from bonding to C or H. Each melt is cooled at four rates, and PET-MAD anneals the lowest in energy of those with no crystallites or stacked layers, so a design can end amorphous only because it was cooled faster. r²SCAN+rVV10 (PAW, one k-point) relaxes each glass's atoms at 0 K, and gives its stresses under strains of 1.5%, in which the potential proposes how the ions follow. Directions in which it slides are pinned, which can raise a modulus and lower κ, and a cell over 1.6 times as stiff as the median is left out. On four cells, r²SCAN gives the spectrum of independent electrons, whose empty bands are raised by HSE06's shift, and a finite field gives ε∞ and the Born charges, for κ. Where those miss their sum rule by over 0.015 e an atom the field is run again, and one that stays over 0.1 is left out. The index is from that ε∞, with the spectrum's dispersion. A cell has no ε∞ where its r²SCAN gap at the field's one k-point is under 0.25 eV, or where ε∞ differs by over 1.4 times between axes, is over 20, or lies far above its own spectrum's sum. Each cell's numbers of atoms are rounded so that it has an even number of electrons. The random starts are fixed, so a design always gives the same cells, and designs a point or two apart often share some.", "check_against_measurements": {"summary": "Against measurements on deposited films, at their measured densities, this method's mean error, and its root-mean-square error in a change, were: Young's modulus 15% high and 31% (9 cases, and 4 with no value); index 31% high and 76% (10 cases, and 7 with no value); dielectric constant κ 4% low and 23% (13 cases, and 1 with no value). Over amorphous materials of all sorts, they were 1% high and 2% for 50 bond lengths, and 1% high and 13% for 53 coordination numbers. The index did no better than predicting no change. No formation energy or thermal conductivity was compared.", "properties": {"Young's modulus": {"bar": "missed, with an error in a change of 31%, against a bar of 22% and 143% for predicting no change", "least_change_taken_as_resolved": "37%"}, "dielectric constant κ": {"bar": "missed, with an error in a change of 23%, against a bar of 15% and 40% for predicting no change", "least_change_taken_as_resolved": "27%"}, "mean bond length": {"bar": "missed, with an error in a change of 2.7% among films, against a bar of 2% and 22% for predicting no change", "least_change_taken_as_resolved": "4%"}, "mean coordination number": {"bar": "missed, with an error in a change of 13% (15% among films), against a bar of 10% and 69% for predicting no change", "least_change_taken_as_resolved": "17%"}}, "failed": {"refractive index": "an error in a change of 76%, against a bar of 3.5% and 18% for predicting no change"}}, "no_result": "Too few cells gave a relaxed glass. At this density 5 of the 6 melts ended with a large hole, or with no network that runs through the cell in all three directions, and are left out. Cell 3 gave no response to a field. Its gap in r²SCAN is under 0.25 eV, which is too narrow for a finite field.", "run_times": ["melt and quenches on learned NEPs in LAMMPS, and an anneal on PET-MAD-S 1.6, 6 runs (100 atoms): 4,094 to 7,809 s each on 4 vCPUs (AMD EPYC).", "r²SCAN+rVV10 relaxation in VASP (100 atoms): 488 s on 16 vCPUs (AMD EPYC).", "a step, with no result: 155 s on 16 vCPUs (AMD EPYC).", "r²SCAN+rVV10 elastic constants in VASP (100 atoms): 999 s on 16 vCPUs (AMD EPYC).", "HSE06 levels in VASP (100 atoms): 980 s on 16 vCPUs (AMD EPYC).", "r²SCAN optical spectrum in VASP (100 atoms): 615 s on 16 vCPUs (AMD EPYC)."]}